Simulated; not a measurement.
{"film": "amorphous Ge₂As₃Se₅", "guest": "W", "charge": "0", "method": "Plane-wave PAW DFT in our DFT code, at Γ, in fixed periodic cells with one added atom of the guest. Many starts were proposed by a learned potential, and r²SCAN found every structure here, with a cutoff of 330 eV, coarse grids and a held total spin. Energies are single points at those structures, with a free spin and the program's search for lower electronic states, in r²SCAN, r²SCAN+rVV10 and PBEsol at 570 eV, and in HSE06 and DD-PBE0 at 510 eV. (The cutoffs are smooth, and the program's warnings quote their upper ends, 10% higher.) Another method may prefer another site, spin or path than r²SCAN's. DD-PBE0 is PBE0 with 1/ε∞ of exact exchange, here 0.14. A full shell with a wide gap was tested for a magnetic state only in r²SCAN. There is no spin–orbit coupling, and no thermal or zero-point term. A cell's highest filled and lowest empty Kohn–Sham levels are given where they lie at the guest, shifted for its images, which can put them outside the gap.", "cells": "The film is modelled by 6 periodic cells, with no surface, which were chosen from 10 for a low energy and a wide gap. First a learned NEP potential quenched them from the melt at a median rate of about 0.5 K/ps under 0.3 GPa, and the learned PET-MAD-S 1.6 annealed those. r²SCAN, in an earlier build of our DFT code, then aged each by keeping whichever of over 100 local disturbances lowered it, and r²SCAN+rVV10 relaxed it to zero stress. This record uses 2 of them.", "check_against_measurements": "This film and charge haven't been checked. In the method's main check, which it missed, singly charged ions' barriers in SiO₂ and As₂Se₃ were about a quarter too low. Six looser comparisons were from 56% too low to 31% too high, and four disputed or doubtful measurements were missed by factors of 2 to 9.", "known_errors": "Cells' barriers scatter by a median 21% of their mean. A missed chain leaves a barrier too high, and a missed site too low. Searched twice as hard from another seed, 11 barriers under 2.8 eV moved by a mean of 7% (37% at worst). Higher ones are usually too high: 11 moved by a mean of 12% (39% at worst), mostly downwards. The RPA, at r²SCAN's structures, differed from 113 full shells' barriers by a mean of 4%, and VASP's r²SCAN from 14 barriers by 1%. In cells four times as large, 9 barriers at charge +1 moved by a mean of 1.4%, and 3 other saddles weren't found again. Real films have rarer and deeper traps, and other defects, than a few small cells do.", "film_alone": {"atoms_in_a_cell": {"As": 30, "Ge": 20, "Se": 50}, "density_g_per_cm3": 4.48, "r²SCAN_permittivity_at_Γ_as_a_median_of_three_cells": {"static": 9.21, "optical": 6.99}, "gap_at_Γ_eV": {"r²SCAN": 1.32, "r²SCAN+rVV10": 1.31, "PBEsol": 1.06, "HSE06": 1.78, "DD-PBE0": 1.85}, "flaws_summed_over_these_cells": {"As with 4 bonds": 1, "Ge with 3 bonds": 2, "Ge with 2 bonds": 2, "Se with 3 bonds": 3, "Se with 1 bonds": 2}}, "definitions": "A cell's barrier is the highest top on the lowest chain of hops found that takes the guest from its lowest site to a site at least 10 Å away, and counts from the lowest site. The search, in r²SCAN, pulled the guest from the low sites in many directions, ran elastic bands between some of them, converged the saddles that mattered, and relaxed to both sides of each. The other methods were run only at the first site and r²SCAN's one or two highest tops, so they can miss their own highest. It's that atom's own barrier, with no field and no other defect. The charge is the whole cell's, and the barrier has no correction for its images. The film's strain energy is that of its atoms as they stand, with the guest taken away, over the untouched film. Its lasting change compares the last site with the first, each emptied and relaxed. Two of the film's atoms count as bonded up to 0.33 Å over their covalent radii's sum, unless both are Si, Ge, B or P and they share two or more N, O or C neighbours. A bond is listed as broken or made only if their distance also changes by over 0.5 Å, and a metal's contacts with metals, Si or Ge aren't listed.", "this_charge's_mean_energy_over_the_stablest_at_mid-gap_eV": {"r²SCAN": 0.0, "HSE06": 0.0}, "mean_barrier_eV": {"r²SCAN": 4.39, "r²SCAN+rVV10": 4.36, "PBEsol": 3.79, "HSE06": 4.55, "DD-PBE0": 4.27}, "methods_spread_percent_of_r²SCAN's": 17, "methods_agree_on_the_cells'_order": true, "rates": {"about": "log₁₀ of the rate a second of such a move, from each method's mean barrier, with an assumed prefactor of 10¹³ a second, no field, and the film and the charge unchanged. An error of 0.2 eV is 1.5 powers of ten at 400 °C.", "100 °C": {"r²SCAN": -46.3, "r²SCAN+rVV10": -45.9, "PBEsol": -38.2, "HSE06": -48.5, "DD-PBE0": -44.7, "r²SCAN's_slowest_and_fastest_cells": [-60.7, -31.8]}, "400 °C": {"r²SCAN": -19.9, "r²SCAN+rVV10": -19.6, "PBEsol": -15.4, "HSE06": -21.1, "DD-PBE0": -19.0, "r²SCAN's_slowest_and_fastest_cells": [-27.9, -11.8]}}, "by_cell": {"cell 1": {"search": "578 pulls (236 of them drawing together atoms of the film that had lost a bond) and 19 bands met 491 sites and 6 converged saddles, in 48,073 force calls, of which the last 3,846 gained little or nothing.", "barrier_eV": {"r²SCAN": 5.46, "r²SCAN+rVV10": 5.39, "PBEsol": 4.64, "HSE06": 5.78, "DD-PBE0": 5.36}, "r²SCAN": {"lowest_site": {"film's_bonds_changed": {"broken": {"As–Se": 2, "Ge–Se": 4}, "made": {"As–Se": 1, "Ge–Se": 2}}, "neighbours_Å": "Se 2.25, Se 2.47, Se 2.47, Se 2.51, Se 2.56, Ge 3.04", "guest's_Bader_charge_e": 1.5, "cell's_moment_μB": 0, "lowest_empty_level": {"over_the_film's_valence_edge_eV": 0.81, "share_on_the_guest": 0.46}, "film's_strain_energy_eV": 6.17, "atoms_within_3.6_Å_of_the_guest_xyz": "Se 1.57 -0.21 -1.60; Se -0.67 -2.32 0.53; Se -2.24 -0.04 -1.04; Se 1.52 0.29 1.97; Se -0.51 2.48 0.36; Ge -1.73 1.16 2.21"}, "highest_top": {"distance_from_the_lowest_site_Å": 4.5, "film's_bonds_changed_since_then": {"broken": {"As–Se": 1, "Ge–Se": 3}, "made": {"As–Ge": 1, "As–Se": 1, "Ge–Se": 1}}, "neighbours_Å": "Se 2.29, Se 2.30, Se 2.36, Se 2.50, Ge 3.06, Se 3.15", "guest's_Bader_charge_e": 1.38, "cell's_moment_μB": 0, "lowest_empty_level": {"over_the_film's_valence_edge_eV": 0.61, "share_on_the_guest": 0.3}, "film's_strain_energy_eV": 9.43, "atoms_within_3.6_Å_of_the_guest_xyz": "Se 0.27 2.23 -0.48; Se -0.90 -1.28 -1.69; Se 2.30 -0.42 -0.28; Se -0.65 -0.82 2.26; Ge 0.14 1.56 2.63; Se -2.83 1.30 0.53; As 1.98 -2.79 -0.46"}, "hops": [{"top_eV": 1.55, "top_is": "the highest point of a pull or a band, as no saddle converged", "neighbours_at_the_top_Å": "Se 2.28, Se 2.35, Se 2.39, Se 2.66, Se 2.98", "next_site_eV": 0.66, "neighbours_there_Å": "Se 2.26, Se 2.32, Se 2.37, Se 2.40", "guest_moves_Å": 0.7, "film's_largest_move_Å": 1.5}, {"top_eV": 2.28, "top_is": "the highest point of a pull or a band, as no saddle converged", "neighbours_at_the_top_Å": "Se 2.30, Se 2.33, Se 2.36, Se 2.50, Se 3.32", "next_site_eV": 1.8, "neighbours_there_Å": "Se 2.24, Se 2.26, Se 2.43, Se 2.50, As 3.14", "guest_moves_Å": 2.1, "film's_largest_move_Å": 0.8}, {"top_eV": 5.46, "top_is": "the highest point of a pull or a band, as no saddle converged", "neighbours_at_the_top_Å": "Se 2.29, Se 2.30, Se 2.36, Se 2.50, Ge 3.06, Se 3.15", "next_site_eV": 2.88, "neighbours_there_Å": "Se 2.31, Se 2.34, Se 2.41, Se 2.43, As 2.75", "guest_moves_Å": 3.1, "film's_largest_move_Å": 4.0}, {"top_eV": 5.28, "top_is": "the highest point of a pull or a band, as no saddle converged", "neighbours_at_the_top_Å": "Se 2.37, As 2.48, Se 2.55, Se 2.67, Se 2.81, Se 3.01", "next_site_eV": 3.54, "neighbours_there_Å": "Se 2.26, Se 2.35, Se 2.37, As 2.60, Se 2.66", "guest_moves_Å": 2.8, "film's_largest_move_Å": 2.5}, {"top_eV": 4.57, "top_is": "the highest point of a pull or a band, as no saddle converged", "neighbours_at_the_top_Å": "Se 2.28, Se 2.35, As 2.48, As 2.60, Se 2.64, Se 3.30", "next_site_eV": 3.61, "neighbours_there_Å": "Se 2.26, Se 2.35, As 2.53, Se 2.56, Se 2.79, Se 3.04", "guest_moves_Å": 1.9, "film's_largest_move_Å": 1.7, "lesser_sites_passed": 1}, {"top_eV": 4.84, "top_is": "the highest point of a pull or a band, as no saddle converged", "neighbours_at_the_top_Å": "Se 2.22, As 2.46, Se 2.50, Se 2.57, Se 2.94", "next_site_eV": 3.61, "neighbours_there_Å": "Se 2.26, Se 2.42, Se 2.46, As 2.58, Se 2.62", "guest_moves_Å": 1.5, "film's_largest_move_Å": 1.3, "lesser_sites_passed": 1}], "film's_bonds_changed_at_the_end": {"broken": {"As–Se": 4, "Ge–Se": 4}, "made": {"As–Se": 2, "As–Ge": 1, "Ge–Se": 3, "Se–Se": 1}}, "lasting_change_in_the_film_eV": 1.08}}, "cell 2": {"search": "330 pulls (135 of them drawing together atoms of the film that had lost a bond) and 12 bands met 321 sites and 15 converged saddles, in 29,227 force calls, of which the last 8,460 gained little or nothing.", "barrier_eV": {"r²SCAN": 3.32, "r²SCAN+rVV10": 3.33, "PBEsol": 2.94, "HSE06": 3.32, "DD-PBE0": 3.19}, "r²SCAN": {"lowest_site": {"film's_bonds_changed": {"broken": {"As–Se": 3, "Ge–Se": 1}, "made": {"As–Se": 1, "As–As": 1}}, "neighbours_Å": "Se 2.48, Se 2.54, Se 2.56, As 2.57, As 2.62, Se 2.69, As 2.79, As 2.89, Ge 3.05", "guest's_Bader_charge_e": 1.18, "cell's_moment_μB": 0, "lowest_empty_level": {"over_the_film's_valence_edge_eV": 0.87, "share_on_the_guest": 0.24}, "film's_strain_energy_eV": 3.63, "atoms_within_3.6_Å_of_the_guest_xyz": "Se 2.39 -0.65 0.22; Se -2.42 0.09 0.78; Se -0.62 -1.89 -1.62; As -0.82 1.14 -2.16; As -0.49 -2.50 0.62; Se 0.18 0.64 2.61; As 2.23 1.57 -0.58; As -0.11 2.83 -0.56; Ge -1.45 2.17 1.57"}, "highest_top": {"distance_from_the_lowest_site_Å": 5.8, "film's_bonds_changed_since_then": {"broken": {"As–As": 2, "As–Se": 1, "Ge–Se": 2}, "made": {"As–Se": 4, "As–Ge": 1}}, "neighbours_Å": "Se 2.29, Ge 2.48, Se 2.51, Se 2.52, As 2.68, Ge 3.11", "guest's_Bader_charge_e": 1.07, "cell's_moment_μB": 0.0, "guest's_Hirshfeld_moment_μB": 0.31, "film's_strain_energy_eV": 5.88, "atoms_within_3.6_Å_of_the_guest_xyz": "Se -1.78 0.83 1.17; Ge 1.14 1.86 1.18; Se -0.52 0.94 -2.27; Se 0.82 -2.10 -1.13; As 2.18 -0.88 1.29; Ge -0.21 -0.98 2.95; As -0.84 -1.55 -2.83; As -2.09 -2.84 0.31"}, "hops": [{"top_eV": 2.36, "top_is": "the highest point of a pull or a band, as no saddle converged", "neighbours_at_the_top_Å": "As 2.54, Se 2.58, Se 2.60, As 2.64, Se 2.65, Se 2.65, As 2.68, Ge 2.75, As 2.92", "next_site_eV": 0.1, "neighbours_there_Å": "Se 2.53, Se 2.53, Se 2.56, As 2.61, Ge 2.61, As 2.65, As 2.68, Se 2.77", "guest_moves_Å": 0.2, "film's_largest_move_Å": 2.1, "lesser_sites_passed": 8}, {"top_eV": 2.79, "top_is": "the highest point of a pull or a band, as no saddle converged", "neighbours_at_the_top_Å": "Se 2.33, As 2.46, Se 2.51, Se 2.51, As 2.81, Se 3.30", "next_site_eV": 0.73, "neighbours_there_Å": "Se 2.39, As 2.41, Se 2.44, Se 2.67, As 2.69, Se 2.70, Ge 2.92", "guest_moves_Å": 1.9, "film's_largest_move_Å": 1.8, "lesser_sites_passed": 4}, {"top_eV": 3.2, "top_is": "the highest point of a pull or a band, as no saddle converged", "neighbours_at_the_top_Å": "Se 2.37, As 2.44, Se 2.62, Se 2.62, As 2.66, As 2.74", "next_site_eV": 1.45, "neighbours_there_Å": "Se 2.31, Se 2.48, Ge 2.61, As 2.63, As 2.65, Se 2.65, Ge 2.67", "guest_moves_Å": 3.1, "film's_largest_move_Å": 1.5, "lesser_sites_passed": 1}, {"top_eV": 3.32, "top_is": "the highest point of a pull or a band, as no saddle converged", "neighbours_at_the_top_Å": "Se 2.29, Ge 2.48, Se 2.51, Se 2.52, As 2.68, Ge 3.11", "next_site_eV": 1.11, "neighbours_there_Å": "Se 2.28, Se 2.52, Ge 2.54, As 2.57, As 2.64, Se 2.69, Se 2.77", "guest_moves_Å": 1.8, "film's_largest_move_Å": 1.8, "lesser_sites_passed": 1}, {"top_eV": 2.84, "neighbours_at_the_top_Å": "Se 2.34, Se 2.35, Se 2.40, Se 2.52, Ge 3.08", "next_site_eV": 1.06, "neighbours_there_Å": "Se 2.24, Se 2.45, Se 2.55, Se 2.57, Ge 2.59", "guest_moves_Å": 4.9, "film's_largest_move_Å": 2.6, "lesser_sites_passed": 12}, {"top_eV": 2.79, "top_is": "the highest point of a pull or a band, as no saddle converged", "neighbours_at_the_top_Å": "Se 2.25, Se 2.38, Se 2.43, Ge 2.51", "next_site_eV": 1.82, "neighbours_there_Å": "Se 2.24, Se 2.25, Ge 2.46, Ge 2.55, Ge 2.95", "guest_moves_Å": 2.2, "film's_largest_move_Å": 3.5, "lesser_sites_passed": 1}], "film's_bonds_changed_at_the_end": {"broken": {"As–Se": 2, "As–As": 1, "Ge–Se": 3}, "made": {"As–Se": 5, "Ge–Se": 1}}, "lasting_change_in_the_film_eV": -0.28}}}, "doubts": ["Some of these results are doubtful; see the notes after them."], "notes_on_the_results": {"doubts": ["The highest top in cell 1 is the highest point of a pull or a band, as no saddle converged, so it's rough.", "At the lowest site in cell 1, the guest binds to or undoes a flaw of the cell's own (As with 4 bonds, Ge with 2 bonds, Se with 1 bonds), which may hold some of the charge, and may be rarer in a real film.", "At the highest top in cell 2, the state in HSE06 has opposite spins on different atoms, but the structure was found without spin.", "The highest top in cell 2 is the highest point of a pull or a band, as no saddle converged, so it's rough.", "At the lowest site in cell 2, the guest binds to or undoes a flaw of the cell's own (Se with 3 bonds), which may hold some of the charge, and may be rarer in a real film."]}, "run_times": ["further relaxations at one charge, in r²SCAN at the searches' cutoff, in our DFT code, 2 runs (101 atoms): 235 to 241 s each on one H100.", "a stretch of the search for hops, in r²SCAN at the searches' cutoff, in our DFT code, 7 runs (101 atoms): 413 to 3,151 s each on one H100.", "searches for saddles and their ends with a learned potential, and not DFT, 4 runs (101 atoms): 265 to 338 s each on one shared H100.", "bands that could complete a lower chain, in r²SCAN at the searches' cutoff, in our DFT code, 3 runs (101 atoms): 66 to 71 s each on one H100.", "single points in r²SCAN, with the search for lower states, in our DFT code, 8 runs (100 to 101 atoms): 524 to 5,030 s each on 8 vCPUs (AMD EPYC 9755).", "single points in r²SCAN, then r²SCAN+rVV10, then PBEsol, with the search for lower states, in our DFT code, 6 runs (101 atoms): 810 to 1,627 s each on 8 vCPUs (AMD EPYC 9755).", "single points in HSE06, then DD-PBE0, with the search for lower states, in our DFT code, 6 runs (101 atoms): 54 to 104 s each on one H100.", "relaxations of the film with the guest taken out, in r²SCAN at the searches' cutoff, in our DFT code, 2 runs (100 atoms): 2,401 to 2,693 s each on 4 vCPUs (AMD EPYC 9755)."]}